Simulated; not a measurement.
{"formula": "Na2TlUCl6", "space_group": "R3", "property": "electric field gradients and quadrupole couplings", "method": {"name": "r²SCAN+U (U = 1 eV on uranium)", "program": "dft", "known_error": "In our tests on 74 crystals, none a known magnet or with a U, 83 quadrupole couplings lay typically 10% from the measured ones, but small ones can be far off, and in four salts with nearly degenerate d orbitals Fe's Mössbauer splittings were mostly 1.6 to 3 times too large."}, "notes": ["The gradients are for atoms at rest. Vzz is the tensor's principal value of largest size. A coupling is the size of eQVzz/h, for the isotope's tabulated quadrupole moment Q (Stone, IAEA, INDC(NDS)-0833, 2021). A site's number counts its element's sites in the structure's order.", "Spin–orbit coupling is left out, which can move the gradients at and beside Tl and U. In our tests it moved some heavy elements' by next to nothing, and Bi's in Bi₂Se₃ by over half.", "We haven't compared a gradient at Tl with measurement, so the known error doesn't cover it.", "The gradients are those of the magnetic state, whose order, uneven filling of the orbitals or slight distortion can give a site a gradient or an asymmetry that the structure's symmetry forbids. Where it makes a site's atoms differ, the largest is given. An NQR line leaves out the hyperfine field of that order, which would split it.", "The remaining notes are on the crystal's structure and ground state.", "The ground state's moments on uranium are the spins alone, without the orbital moments that spin–orbit coupling brings. The real moments on uranium, and their order, may be quite different, or they may vanish.", "In our tests on UO₂, CeO₂ and CeF₃, the gap in r²SCAN+U was about 1 to 3 eV too narrow (against the measured gaps in Chen and Kaltsoyannis, J. Phys. Chem. C 126, 11426, 2022; Lukens et al., Chemical Science, 2023; and Itoh et al., Journal of Luminescence, 2009).", "With spin–orbit coupling a gap in r²SCAN+U is usually too narrow, so it needn't be nearer the real one than the gap without.", "r²SCAN+U can choose the wrong magnetic order, or give one to a crystal that really has none."], "caution": "Some of these results are doubtful; see the notes after them.", "structure": {"cell": {"a": 7.254, "c": 19.446}, "sites": [["Na", "3a", 0, 0, 0], ["Na", "3a", 0, 0, 0.4871], ["Tl", "3a", 0, 0, 0.2061], ["U", "3a", 0, 0, 0.686], ["Cl", "9b", 0.0118, 0.3468, 0.7521], ["Cl", "9b", 0.0203, 0.602, 0.2574]], "relaxed_in": "r²SCAN+U (U = 1 eV on uranium)", "starting_structure": "a calculated one from the Alexandria database"}, "values": {"sites": {"Na1": {"Vzz_1e21_V_per_m2": 0.08, "asymmetry": 0.0, "isotope": "23Na", "quadrupole_coupling_size_MHz": 0.202, "highest_NQR_line_MHz": 0.101}, "Na2": {"Vzz_1e21_V_per_m2": 0.039, "asymmetry": 0.0, "isotope": "23Na", "quadrupole_coupling_size_MHz": 0.099, "highest_NQR_line_MHz": 0.049}, "Tl": {"Vzz_1e21_V_per_m2": 5.11, "asymmetry": 0.0}, "U": {"Vzz_1e21_V_per_m2": null}, "Cl1": {"Vzz_1e21_V_per_m2": 3.01, "asymmetry": 0.84, "Vzz_axis": "towards a neighbouring U", "isotope": "35Cl", "quadrupole_coupling_size_MHz": 5.95, "highest_NQR_line_MHz": 3.3}, "Cl2": {"Vzz_1e21_V_per_m2": 2.43, "asymmetry": 0.59, "Vzz_axis": "at 90° to its shortest bond (to Na)", "isotope": "35Cl", "quadrupole_coupling_size_MHz": 4.79, "highest_NQR_line_MHz": 2.53}}}, "ground_state": {"method": "r²SCAN+U", "program": "dft", "energy_above_hull_meV_per_atom": 43, "magnetic_order": "ferromagnetic", "kind_of_order_is_decided_in_this_method": false}, "notes_on_the_results": {"notes": ["In 10²¹ V/m², Vzz comes out as +3.14 (asymmetry 0.00) at U. That isn't given as a value, since the f shell may be partly filled, and this calculation can't be relied on for which of its orbitals are filled.", "By Löwdin's projections, Cl1's p orbital along the axis of Vzz holds 1.79 electrons, and the two across it 1.88 each on average; Cl2's p orbital along the axis of Vzz holds 1.79 electrons, and the two across it 1.87 each on average. These counts move charge from anions to cations, so they compare only between sites with like neighbours, and to about 0.03 electron. In our tests an imbalance of under 0.2 electron followed the gradient poorly.", "Where the asymmetry is near 1, Vzz's sign and axis say little.", "The remaining notes are on the crystal's structure and ground state.", "The magnetic order is undecided, since the lowest states are too close to rank with confidence. The spins lie 7.3 Å or more apart and hardly couple, so they would be paramagnetic at all but the lowest temperatures.", "The electrons with a U may settle in several states, and this is the lowest that a search found in this cell."]}, "run_times": {"this_property": ["r²SCAN+U single point with electric field gradients (10 atoms, 150 k-points, spin-polarised): 27 s on 16 vCPUs (Intel Xeon).", "r²SCAN+U single point (10 atoms, 150 k-points, spin-polarised): 19 s on 16 vCPUs (Intel Xeon).", "Together these used 12 vCPU-minutes."]}}